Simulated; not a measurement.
{"formula": "Y2RuIrZn", "space_group": "Imm2", "property": "Mössbauer parameters", "of": {"nucleus": "99Ru"}, "method": {"name": "r²SCAN", "program": "dft", "known_error": "In our tests its isomer shifts missed 11 measured ones by 0.06 mm/s on average, of a range of 1.9."}, "notes": ["The parameters are for atoms at rest. Velocities are for the γ ray of 89.4 keV. The coupling is eQVzz, for the excited level's tabulated quadrupole moment Q of +231 mb (Stone, IAEA, INDC(NDS)-0833, 2021).", "The isomer shift is against Ru metal, from the density at the nucleus by a straight line that is fitted to the measured shifts of 11 sites. Four of those are complex ions, which we calculated in salts of our own choice. We haven't compared this nucleus's calculated couplings with measured ones.", "Spin–orbit coupling is left out, which can move the gradients at and beside Ir. In our tests it moved some heavy elements' by next to nothing, and Bi's in Bi₂Se₃ by over half."], "structure": {"cell": {"a": 4.192, "b": 8.268, "c": 5.744}, "sites": [["Y", "4d", 0, 0.2921, 0], ["Ru", "2a", 0, 0, 0.2771], ["Ir", "2a", 0, 0, 0.7218], ["Zn", "2b", 0, 0.5, 0.5046]], "relaxed_in": "r²SCAN", "starting_structure": "a calculated one from the Open Quantum Materials Database"}, "values": {"sites": {"Ru": {"isomer_shift_mm_per_s": 0.04, "quadrupole_coupling_mm_per_s": -0.76, "Vzz_1e21_V_per_m2": -9.8, "asymmetry": 0.32, "Vzz_axis": "along c (towards a neighbouring Ir)"}}}, "ground_state": {"method": "r²SCAN", "program": "dft", "energy_above_hull_meV_per_atom": 4, "magnetic_order": "none"}, "notes_on_the_results": {"notes": ["By Löwdin's projections, Ru's d orbitals hold 7.68 electrons, and dxy + dx²−y² − (dxz + dyz)/2 − dz² is +0.22, with z along the axis of Vzz. These counts move charge from anions to cations, so they compare only between sites with like neighbours, and to about 0.03 electron. A positive imbalance makes Vzz more positive, but uneven p orbitals, which aren't counted, often outweigh it."]}, "run_times": {"this_property": ["r²SCAN single point with electric field gradients (5 atoms, 4,000 k-points): 26 s on 16 vCPUs (AMD EPYC).", "r²SCAN single point with electric field gradients (5 atoms, 1,944 k-points): 40 s on 4 vCPUs (AMD EPYC).", "r²SCAN single point (5 atoms, 864 k-points): 29 s on 4 vCPUs (AMD EPYC).", "Together these used 12 vCPU-minutes."]}}